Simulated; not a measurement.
{"subject": "A step of wet etching: the Ge–Ge bond of Ge(GeH₃)₂(OH)–GeH₃, attacked in water by H₂O₂ with F⁻, as an oxidant, with 3 further water molecules", "context": "The cluster is a free molecule that stands for one site of germanium, with no lattice to hold it. The etchant is met in buffered HF with H₂O₂. Clusters and etchants are crossed systematically, so this needn't be a workable etch, and one step's rate isn't a film's etch rate.", "cluster_smiles": "[OH][Ge:1]([GeH3])([GeH3])[GeH3:2]", "etchant_smiles": "[OH:3][OH:4].[F-]", "numbered_atoms": "1 is the centre, 2 leaves it, and 3 or an atom like it attacks, and parts from 4. Protons on N, O, S and halogens are free to move, so the names are of the starting forms.", "total_charge": -1, "method": {"search": "A learned potential (OrbMol-v2), with a correction for the solvent that we fitted to DFT, searched at random for the complexes, intermediates and saddles, with protons passing directly or by way of the other molecules. It kept only paths on which the named etchant breaks the named bond, though a water may bind the centre too, and which leave the cluster's other bonds whole. So an attack by another of the molecules, on another bond or on a capping group may be faster. Most of that search ran on a quicker network that we taught to copy the potential, which then refined the lowest. All structures are closed shells, so no path by way of radicals, or of the solid's own electrons and holes, was searched.", "structures_and_vibrations": "B3LYP-D4 in PySCF, in a C-PCM continuum of water with SMD's radii (but at least 2 Å for metals), then converged the lowest candidates, followed each saddle downhill to both its ends by relaxations in short steps, and gave the vibrations, by differences of its forces. Its basis is def2-SVP on H to F, and def2-TZVP on heavier atoms without the main groups' f functions, with diffuse functions on N, chalcogens and halogens. Every structure, vibration and energy here is from DFT or beyond. ", "energies": "Final energies are single points by PySCF, in the def2-TZVPD basis with density fitting, in SMD's continuum of water at 25 °C, with SMD18's radii for Br and I and at least 2 Å for each metal. Elements past Kr have def2's scalar-relativistic core potentials, and there is no other relativity, no spin–orbit coupling and no counterpoise correction. The second continuum is C-PCM, with 1.2 times the van der Waals radii (1.32 Å for H, and at least 2.4 Å for metals) and no surface tensions. The values in a vacuum are on the same structures. There most ions with two or more negative charges don't bind their last electrons, which only the basis holds in. CCSD(T) is a composite estimate of its basis limit in a vacuum, with ωB97M-V's solvation energy added: Hartree–Fock in quadruple zeta, MP2's correlation extrapolated from triple and quadruple zeta (both by PySCF), and Psi4's DLPNO-CCSD(T) less its local MP2 in triple zeta, with its normal cut-offs, but for a tight one on pairs and looser ones on triples. The bases are jun-cc-pV(n+d)Z for H, B to F and Al to Cl, cc-pwCVnZ for the d block, and aug-cc-pwCVnZ less its highest diffuse shell for the heavier p block, with core potentials from Cu on. The d block's outer cores and the heavier p block's d shells are correlated, and other cores are frozen. On 14 small reactions of ours, the local approximation was 0.014 eV (0.6% of their mean size) from canonical CCSD(T) on average, and at most 0.04 eV (3%), and bound every complex a little too weakly.", "charges_and_bond_orders": "Charges, Wiberg's bond orders (both in intrinsic atomic orbitals) and frontier levels are ωB97M-V's in SMD. Atoms are numbered by their lines in that point's own structure, and angles are in degrees.", "free_energies": "A free energy adds to each method's energy the zero-point and thermal terms of a rigid rotor and harmonic oscillator, with Grimme's free-rotor entropy for soft modes, at 1 mol/L. Each state is the lowest arrangement that was found for it, with no symmetry number or entropy of conformers, so values are for one bond. Changes of conformer and of hydrogen bonds, the moves of protons away from an intermediate's centre or within the reactants' and products' complexes, and a metal's uptake of water are all taken to be fast.", "barriers_and_rates": "The barrier is the largest rise in free energy along the path, from the separate reactants, their complex, or any intermediate that is reached before that rise's top. B3LYP-D4, with estimated thermal terms, judges which minima off the path are so reached. But where such a minimum seemed deep enough to raise the barrier, and its way in lay within about 30 kJ/mol of that top, ωB97M-V at 25 °C settles it for all methods. Every method's barrier is along the path that is lowest by ωB97M-V, which needn't be its own lowest. Rates are Eyring's, with no tunnelling or recrossing. The continuum is that of pure water at 25 °C at every temperature, which is a rough stand-in for a hot or concentrated bath, and its own entropy is counted in the energy. Bringing molecules together costs a gas's entropy here, so a barrier from the separate reactants probably grows too fast with temperature, by roughly 15 kJ/mol in 100 K, and these rates give no reliable activation energy."}, "known_errors": "These calculations missed their check against measurements, in every method. On 31 measured rates of molecules in water, ωB97M-V's barriers are 13 kJ/mol (17%) off on average, which is over a hundredfold in rate. It orders 49 of 53 clearly different pairs of molecules' rates rightly, but its differences are about as far off as the measured ones are large. Against 19 etch rates of Si, Ge and their compounds, each taken as one site's barrier, it's 27 kJ/mol (30%) off, and orders only 16 of 21 clear pairs rightly, so it doesn't predict selectivities. Its 22 activation energies are 30 kJ/mol (51%) too low on average. No molecule tested an oxidation, fluoride's attack on Si, or any bond of Si or Ge but Si–O, and nothing tested HfO₂, ZrO₂, a low-k film or any III–V compound but AlN. For bonds of Ge, ωB97M-V rightly makes SiGe slower than Si in TMAH, but with a barrier 40 kJ/mol (46%) too high. That of Ge in H₂O₂ is 57 (83%) too high, which wrongly makes it slower than Si there, though it really etches far faster. In our oxidations by peroxides, ωB97M-V is on average 14 kJ/mol (about 12% of the barrier) above CCSD(T) at 100 highest saddles whose O–O is over 1.7 Å, by up to 49, but on average level with it at 292 shorter ones. So a barrier with a long O–O is probably too high, and its choice between two mechanisms with unlike O–O lengths is unreliable. The products' complex is the lowest oxidised form that was found, which may lie further steps beyond the last saddle. In our own tests, three new searches in place of the one, with an earlier and less thorough way of following them up, moved 102 barriers by 4 kJ/mol (6%) on average, 13 of them by over 10, and by at most 26. Converging and vibrating the structures again in a triple-zeta basis on every atom moved 21 smaller cases' barriers by 1.2 kJ/mol (1.4%) on average, and by at most 4. The forces leave out the grid's response. Adding it, on a finer grid, moved 34 structures' free energies by 0.3 kJ/mol on average (0.4% of a typical barrier), and by at most 3.", "separate_reactants": {"about": "The zero of every level is the cluster alone at 1 mol/L, and the etchant together with its waters at 1 mol/L, each in the continuum. That leaves out the coming together of F⁻ and H₂O₂ from a dilute bath, whose free energy is −6 kJ/mol by ωB97M-V at 1 mol/L, from three waters round each. The etchant's waters are arranged as in a further search, for forms with fewer hydrogen bonds, whose softer vibrations lower the free energy. ", "cluster": {"centre": "Ge2", "centre's_charge": 0.46, "centre's_neighbours": [{"atoms": "Ge2–Ge5", "group": "GeH₃, which leaves", "length_ang": 2.448, "bond_order": 0.95, "charge": 0.26}, {"atoms": "Ge2–O1", "group": "OH", "length_ang": 1.853, "bond_order": 0.73, "charge": -0.89, "hydrogen_bonds_accepted": 0, "angle_from_the_leaving_atom": 108}, {"atoms": "Ge2–Ge3", "group": "GeH₃", "length_ang": 2.44, "bond_order": 0.97, "charge": 0.28, "angle_from_the_leaving_atom": 113}, {"atoms": "Ge2–Ge4", "group": "GeH₃", "length_ang": 2.448, "bond_order": 0.95, "charge": 0.26, "angle_from_the_leaving_atom": 112}], "highest_filled_eV": -8.948, "lowest_empty_eV": 0.971}, "etchant_with_its_waters": {"molecules": "H₂O₂ + F⁻ + 3 H₂O", "highest_filled_eV": -10.671, "imaginary_modes_counted_as_real_per_cm": ["10i"]}}, "mechanism": "oxidation in several steps", "lowest_path_found": [{"point": "the reactants' complex", "molecules": "Ge₄H₁₀O + H₂O₂ + F⁻ + 3 H₂O", "free_energy_at_25_C_kJ_per_mol": {"ωB97M-V": 24.8, "PBE0-D3(BJ)": 21.4, "r²SCAN-D4": 17.1, "LC-ωPBE-D3(BJ)": 27.8, "ωB97M-V in C-PCM": 28.2}, "energy_without_thermal_terms_by_ωB97M-V_kJ_per_mol": -57.7, "centre": "Ge2", "centre's_charge": 0.45, "centre's_neighbours": [{"atoms": "Ge2–Ge5", "group": "GeH₃, which leaves", "length_ang": 2.446, "bond_order": 0.95, "charge": 0.25}, {"atoms": "Ge2–O1", "group": "OH", "length_ang": 1.845, "bond_order": 0.73, "charge": -0.84, "hydrogen_bonds_accepted": 1, "angle_from_the_leaving_atom": 110}, {"atoms": "Ge2–Ge3", "group": "GeH₃", "length_ang": 2.447, "bond_order": 0.95, "charge": 0.27, "angle_from_the_leaving_atom": 112}, {"atoms": "Ge2–Ge4", "group": "GeH₃", "length_ang": 2.441, "bond_order": 0.97, "charge": 0.27, "angle_from_the_leaving_atom": 112}], "imaginary_modes_counted_as_real_per_cm": ["48i"]}, {"point": "saddle 1", "what": "Between the two ends of its descents, Ge2–O7 forms, H23 moves from O7 to O9 and H24 moves from O9 to F8.", "unstable_mode_per_cm": "380i", "that_mode_mostly_changes": ["O7–H23", "O9–H24", "F8–H24", "O9–H23"], "free_energy_at_25_C_kJ_per_mol": {"ωB97M-V": 81.5, "PBE0-D3(BJ)": 78.4, "r²SCAN-D4": 69.2, "LC-ωPBE-D3(BJ)": 83.0, "ωB97M-V in C-PCM": 77.2}, "energy_without_thermal_terms_by_ωB97M-V_kJ_per_mol": 15.0, "note": "By ωB97M-V, with the thermal terms, it lies under a neighbouring minimum, and so is no barrier from that side.", "centre": "Ge2", "centre's_charge": 0.44, "centre's_neighbours": [{"atoms": "Ge2–Ge5", "group": "GeH₃, which leaves", "length_ang": 2.437, "bond_order": 0.96, "charge": 0.28}, {"atoms": "Ge2–O1", "group": "OH", "length_ang": 1.909, "bond_order": 0.62, "charge": -0.87, "hydrogen_bonds_accepted": 1, "angle_from_the_leaving_atom": 103}, {"atoms": "Ge2–Ge3", "group": "GeH₃", "length_ang": 2.439, "bond_order": 0.97, "charge": 0.27, "angle_from_the_leaving_atom": 117}, {"atoms": "Ge2–Ge4", "group": "GeH₃", "length_ang": 2.444, "bond_order": 0.96, "charge": 0.27, "angle_from_the_leaving_atom": 118}, {"atoms": "Ge2–O7", "group": "O(O)", "length_ang": 2.646, "bond_order": 0.12, "charge": -0.5, "hydrogen_bonds_accepted": 2, "angle_from_the_leaving_atom": 77}], "other_changing_bonds": [{"atoms": "O7–H23", "length_ang": 1.343, "bond_order": 0.31}, {"atoms": "F8–H24", "length_ang": 1.12, "bond_order": 0.43}, {"atoms": "O9–H23", "length_ang": 1.108, "bond_order": 0.54}, {"atoms": "O9–H24", "length_ang": 1.234, "bond_order": 0.4}]}, {"point": "intermediate 1", "what": "an adduct", "molecules": "Ge₄H₁₁O₃⁻ + HF + 3 H₂O", "free_energy_at_25_C_kJ_per_mol": {"ωB97M-V": 88.2, "PBE0-D3(BJ)": 89.7, "r²SCAN-D4": 78.0, "LC-ωPBE-D3(BJ)": 96.2, "ωB97M-V in C-PCM": 72.0}, "energy_without_thermal_terms_by_ωB97M-V_kJ_per_mol": 8.9, "centre": "Ge2", "centre's_charge": 0.46, "centre's_neighbours": [{"atoms": "Ge2–Ge5", "group": "GeH₃, which leaves", "length_ang": 2.449, "bond_order": 0.95, "charge": 0.26}, {"atoms": "Ge2–O1", "group": "OH", "length_ang": 2.022, "bond_order": 0.47, "charge": -0.91, "hydrogen_bonds_accepted": 1, "angle_from_the_leaving_atom": 89}, {"atoms": "Ge2–Ge3", "group": "GeH₃", "length_ang": 2.456, "bond_order": 0.93, "charge": 0.24, "angle_from_the_leaving_atom": 131}, {"atoms": "Ge2–Ge4", "group": "GeH₃", "length_ang": 2.445, "bond_order": 0.95, "charge": 0.25, "angle_from_the_leaving_atom": 114}, {"atoms": "Ge2–O7", "group": "O(O)", "length_ang": 2.162, "bond_order": 0.34, "charge": -0.55, "hydrogen_bonds_accepted": 1, "angle_from_the_leaving_atom": 90}]}, {"point": "saddle 2", "what": "Between the two ends of its descents, Ge5–O6 forms, Ge2–Ge5 breaks, O6–O7 breaks and H12 moves from F8 to O7.", "unstable_mode_per_cm": "474i", "that_mode_mostly_changes": ["O6–O7", "Ge5–O6"], "free_energy_at_25_C_kJ_per_mol": {"ωB97M-V": 146.0, "PBE0-D3(BJ)": 128.0, "r²SCAN-D4": 97.8, "LC-ωPBE-D3(BJ)": 171.4, "ωB97M-V in C-PCM": 126.0}, "energy_without_thermal_terms_by_ωB97M-V_kJ_per_mol": 76.5, "centre": "Ge2", "centre's_charge": 0.66, "centre's_neighbours": [{"atoms": "Ge2–Ge5", "group": "GeH₃(O), which leaves", "length_ang": 2.618, "bond_order": 0.65, "charge": 0.16}, {"atoms": "Ge2–O1", "group": "OH", "length_ang": 1.944, "bond_order": 0.54, "charge": -0.83, "hydrogen_bonds_accepted": 2, "angle_from_the_leaving_atom": 152}, {"atoms": "Ge2–Ge3", "group": "GeH₃", "length_ang": 2.468, "bond_order": 0.9, "charge": 0.21, "angle_from_the_leaving_atom": 97}, {"atoms": "Ge2–Ge4", "group": "GeH₃", "length_ang": 2.451, "bond_order": 0.93, "charge": 0.23, "angle_from_the_leaving_atom": 101}, {"atoms": "Ge2–O6", "group": "O(Ge)(O)", "length_ang": 1.918, "bond_order": 0.57, "charge": -0.54, "hydrogen_bonds_accepted": 0, "angle_from_the_leaving_atom": 66}], "other_changing_bonds": [{"atoms": "Ge5–O6", "length_ang": 2.54, "bond_order": 0.19}, {"atoms": "O6–O7", "length_ang": 1.631, "bond_order": 0.79}, {"atoms": "O7–H12", "length_ang": 1.39, "bond_order": 0.27}, {"atoms": "F8–H12", "length_ang": 1.023, "bond_order": 0.54}], "other_imaginary_modes_counted_as_real_per_cm": ["29i"]}, {"point": "the products' complex", "molecules": "Ge₄H₁₀O₂ + F⁻ + 4 H₂O", "free_energy_at_25_C_kJ_per_mol": {"ωB97M-V": -336.5, "PBE0-D3(BJ)": -321.6, "r²SCAN-D4": -335.2, "LC-ωPBE-D3(BJ)": -331.7, "ωB97M-V in C-PCM": -325.7}, "energy_without_thermal_terms_by_ωB97M-V_kJ_per_mol": -418.4, "centre": "Ge2", "centre's_charge": 0.92, "centre's_neighbours": [{"atoms": "Ge2–Ge5", "group": "GeH₃(O), which leaves", "length_ang": 3.266, "bond_order": 0, "charge": 0.8}, {"atoms": "Ge2–O1", "group": "OH", "length_ang": 1.803, "bond_order": 0.81, "charge": -0.9, "hydrogen_bonds_accepted": 0}, {"atoms": "Ge2–Ge3", "group": "GeH₃", "length_ang": 2.444, "bond_order": 0.94, "charge": 0.26}, {"atoms": "Ge2–Ge4", "group": "GeH₃", "length_ang": 2.449, "bond_order": 0.92, "charge": 0.24}, {"atoms": "Ge2–O6", "group": "O(Ge)", "length_ang": 1.841, "bond_order": 0.68, "charge": -0.9, "hydrogen_bonds_accepted": 2}]}], "barrier": {"at_25_C_kJ_per_mol": {"ωB97M-V": 146.0, "PBE0-D3(BJ)": 128.0, "r²SCAN-D4": 97.8, "LC-ωPBE-D3(BJ)": 171.4, "ωB97M-V in C-PCM": 126.0}, "range_over_the_methods_kJ_per_mol": 73.6, "that_range_as_percent_of_ωB97M-V's_barrier": 50, "by_ωB97M-V_it_runs": "from the separate reactants to saddle 2", "its_parts_by_ωB97M-V_kJ_per_mol": {"energy_in_a_vacuum": -3.5, "the_continuum": 80.0, "zero_point_energy": 2.0, "thermal_enthalpy": -5.3, "minus_T_times_entropy": 72.8}, "the_same_rise_by_the_structures'_B3LYP-D4_kJ_per_mol": 125.8}, "rates": [{"celsius": 25, "barrier_by_ωB97M-V_kJ_per_mol": 146.0, "log10_of_the_rate_per_second_with_1_mol_per_L_of_etchant_with_its_parts_together": {"ωB97M-V": -12.8, "PBE0-D3(BJ)": -9.6, "r²SCAN-D4": -4.3, "LC-ωPBE-D3(BJ)": -17.2, "ωB97M-V in C-PCM": -9.3}}, {"celsius": 80, "barrier_by_ωB97M-V_kJ_per_mol": 158.9, "log10_of_the_rate_per_second_with_1_mol_per_L_of_etchant_with_its_parts_together": {"ωB97M-V": -10.6, "PBE0-D3(BJ)": -8.0, "r²SCAN-D4": -3.5, "LC-ωPBE-D3(BJ)": -14.4, "ωB97M-V in C-PCM": -7.7}}], "net_reaction": {"about": "That bond's reaction with the neutral reagent, between separate molecules in the continuum with no explicit water, each at 1 mol/L but for water, which is pure. The path's own products may differ from these, as by taking up water. Against eight measured equilibria, ωB97M-V's net reactions are 28 kJ/mol (109%) too favourable for the four in which HF replaces a borate's OH, and 6 (47%) off on average for the rest.", "smiles": "OO + [OH][Ge]([GeH3])([GeH3])[GeH3] >> O + [OH][Ge]([GeH3])([GeH3])[O][GeH3]", "free_energy_at_25_C_kJ_per_mol": {"ωB97M-V": -363.9, "PBE0-D3(BJ)": -346.2, "r²SCAN-D4": -357.1, "LC-ωPBE-D3(BJ)": -361.5, "CCSD(T)": -368.8, "ωB97M-V in C-PCM": -358.4}, "energy_without_thermal_terms_by_ωB97M-V_kJ_per_mol": -378.0}, "other_saddles_or_held_points": {"about": "These are the structures' own B3LYP-D4 energies, with no thermal terms, above the reactants' complex. None is on the paths above.", "list": [{"between": ["the reactants' complex", "the products' complex"], "is_a_saddle": true, "energy_kJ_per_mol": 115.9, "changing_bonds_ang": ["Ge–Ge 2.53", "Ge–O 2.09", "Ge–O 2.51", "O–O 1.61"]}]}, "starts_in_the_search": 7716, "series": ["Ge–GeH₃, with OH or GeH₃ on the centre, in which what changes is the number of GeH₃ groups on the centre", "Ge(OH)–GeH₃, with SiH₃ or GeH₃ on the centre, in which what changes is the number of GeH₃ groups on the centre", "M(OH) with three M′H₃ groups, one of which leaves, in which what changes is the elements M and M′", "Ge(GeH₃)₂(OH)–GeH₃ with each etchant"], "structures_ang": {"the separate cluster": ["O 1.808 0.984 -0.810", "Ge 0.306 0.133 -0.140", "Ge 0.783 -2.222 -0.567", "Ge 0.159 0.662 2.246", "Ge -1.631 0.958 -1.389", "H 1.740 1.945 -0.694", "H 2.061 -2.662 0.175", "H -0.398 -3.080 -0.070", "H 0.976 -2.472 -2.077", "H 1.419 0.174 2.992", "H 0.029 2.186 2.452", "H -1.077 -0.023 2.864", "H -1.779 2.484 -1.209", "H -2.918 0.277 -0.878", "H -1.479 0.656 -2.895"], "the reactants' complex": ["O 0.328 0.966 -0.554", "Ge 0.842 -0.759 -0.961", "Ge 0.099 -1.210 -3.249", "Ge 3.274 -0.651 -0.787", "Ge -0.144 -2.313 0.652", "O 1.381 1.026 2.497", "O 1.398 2.111 1.543", "F -2.080 1.272 0.419", "O -1.257 0.551 2.783", "O -1.093 3.590 1.374", "O -3.401 -0.310 -1.204", "H -0.618 1.031 -0.250", "H -1.440 -1.297 -3.339", "H 0.682 -2.553 -3.736", "H 0.573 -0.093 -4.202", "H 3.710 -0.426 0.674", "H 3.824 0.504 -1.650", "H 3.892 -1.973 -1.288", "H -1.668 -2.118 0.762", "H 0.131 -3.754 0.170", "H 0.481 -2.140 2.051", "H 0.405 0.860 2.640", "H 1.079 1.665 0.695", "H -1.626 0.764 1.882", "H -1.392 -0.402 2.895", "H -1.549 2.807 0.988", "H -0.204 3.237 1.576", "H -2.724 -0.673 -1.794", "H -2.902 0.287 -0.588"], "saddle 1": ["O 1.435 -1.998 1.980", "Ge 0.862 -0.789 0.618", "Ge -1.531 -1.218 0.809", "Ge 1.618 1.366 1.487", "Ge 1.969 -1.656 -1.372", "O 0.854 1.788 -1.790", "O -0.065 0.761 -1.316", "F -3.598 1.457 -2.347", "O -2.032 2.087 -0.708", "O -1.507 -0.080 -3.444", "O 0.337 -1.072 4.291", "H 2.402 -2.005 2.049", "H -2.237 -0.065 1.555", "H -2.189 -1.370 -0.575", "H -1.763 -2.520 1.607", "H 0.508 2.432 1.388", "H 2.864 1.891 0.744", "H 1.997 1.209 2.979", "H 0.962 -2.368 -2.298", "H 3.077 -2.666 -0.993", "H 2.635 -0.517 -2.177", "H 1.654 1.272 -1.994", "H -1.125 1.494 -0.940", "H -2.880 1.760 -1.543", "H -2.330 1.806 0.172", "H -2.331 0.392 -3.216", "H -0.901 0.176 -2.698", "H 0.760 -1.436 3.471", "H 0.552 -0.128 4.261"], "intermediate 1": ["O 1.193 -1.627 1.474", "Ge 0.793 -0.649 -0.250", "Ge -1.496 -1.531 -0.354", "Ge 2.407 -1.920 -1.577", "Ge 1.696 1.389 0.766", "O 1.231 1.382 -2.439", "O 0.170 0.500 -1.972", "F -3.832 1.448 -1.758", "O -1.666 2.043 -0.902", "O -1.632 1.691 1.831", "O -0.644 -0.562 3.080", "H 1.026 -2.577 1.370", "H -2.511 -0.784 0.533", "H -2.062 -1.547 -1.792", "H -1.452 -2.998 0.139", "H 2.532 -1.402 -3.030", "H 1.999 -3.411 -1.654", "H 3.817 -1.871 -0.943", "H 1.591 1.337 2.307", "H 1.030 2.693 0.289", "H 3.206 1.494 0.435", "H 1.749 0.799 -3.021", "H -0.941 1.481 -1.329", "H -2.902 1.685 -1.384", "H -1.612 1.868 0.071", "H -1.262 0.870 2.246", "H -1.109 2.413 2.211", "H 0.047 -1.013 2.506", "H -1.368 -1.202 3.149"], "saddle 2": ["O -1.352 0.235 0.131", "Ge 0.543 0.668 0.083", "Ge 0.691 0.657 2.546", "Ge 0.424 2.908 -0.905", "Ge 3.044 0.054 -0.391", "O 0.772 -0.710 -1.231", "O -0.533 -1.343 -1.975", "F 0.292 -1.815 -4.192", "O -2.999 2.240 0.876", "O -1.807 -1.954 1.639", "O -0.789 -3.498 -0.363", "H -0.054 -1.628 -3.248", "H 0.788 -0.788 3.092", "H 1.949 1.418 3.022", "H -0.544 1.316 3.205", "H -0.083 2.817 -2.362", "H -0.536 3.843 -0.133", "H 1.813 3.584 -0.931", "H 3.610 0.251 -1.823", "H 3.523 -1.346 0.079", "H 3.839 1.068 0.494", "H -1.568 -0.171 -0.729", "H -0.632 -2.183 -1.445", "H -2.393 1.507 0.586", "H -2.503 3.048 0.675", "H -1.196 -1.914 2.391", "H -1.651 -1.104 1.139", "H -1.465 -4.133 -0.646", "H -1.183 -3.027 0.417"], "the products' complex": ["O -1.385 -1.092 -0.208", "Ge -0.216 -0.618 1.080", "Ge -1.476 -0.629 3.174", "Ge 1.880 -1.876 0.925", "Ge 1.080 2.320 1.678", "O 0.170 1.127 0.638", "O -2.232 0.856 -3.074", "F -0.397 -1.043 -2.637", "O 1.054 -3.213 -2.717", "O 1.274 0.928 -1.962", "O -1.901 2.350 -0.692", "H -1.567 0.136 -2.965", "H -1.865 -2.072 3.543", "H -0.600 -0.038 4.294", "H -2.750 0.224 3.018", "H 2.574 -1.610 -0.424", "H 2.818 -1.448 2.070", "H 1.584 -3.382 1.058", "H 2.218 1.555 2.373", "H 0.078 2.900 2.689", "H 1.592 3.373 0.687", "H -0.981 -1.103 -1.118", "H -2.133 1.395 -2.259", "H 0.509 -2.382 -2.686", "H 1.745 -3.075 -2.053", "H 0.697 0.190 -2.274", "H 0.956 1.080 -1.048", "H -1.157 1.913 -0.209", "H -1.569 3.235 -0.904"]}, "run_times": ["search by a learned potential (OrbMol-v2) plus a model of solvation (29 atoms): 826 s on 32 vCPUs (AMD EPYC).", "convergence of saddles, with the descents to their ends, by B3LYP-D4 in C-PCM water, in PySCF, 3 runs (29 atoms): 1,402 to 2,076 s each on 16 vCPUs (AMD EPYC).", "relaxation of the lowest candidates by B3LYP-D4 in C-PCM water, in PySCF, 3 runs (29 atoms): 615 to 1,112 s each on 16 vCPUs (AMD EPYC).", "vibrations by B3LYP-D4 in C-PCM water, in PySCF, 5 runs (29 atoms): 1,030 to 1,603 s each on 32 vCPUs (AMD EPYC, Intel Xeon).", "def2-TZVPD single points in PySCF, in four functionals in SMD water, and in ωB97M-V also in C-PCM and a vacuum, 6 runs (29 atoms): 878 to 1,284 s each on 8 vCPUs (AMD EPYC).", "search by a learned potential (OrbMol-v2) plus a model of solvation, 3 runs (14 to 16 atoms): 31 to 355 s each on 16 vCPUs (AMD EPYC, Intel Xeon).", "relaxation of the lowest candidates by B3LYP-D4 in C-PCM water, in PySCF, 2 runs (15 to 16 atoms): 80 to 295 s each on 8 vCPUs (AMD EPYC).", "vibrations by B3LYP-D4 in C-PCM water, in PySCF, 2 runs (15 to 16 atoms): 257 to 342 s each on 16 vCPUs (AMD EPYC).", "relaxation of the lowest candidates by B3LYP-D4 in C-PCM water, in PySCF, 3 runs (3 to 14 atoms): 17 to 152 s each on 4 vCPUs (AMD EPYC).", "vibrations by B3LYP-D4 in C-PCM water, in PySCF, 3 runs (3 to 14 atoms): 7 to 247 s each on 4 vCPUs (AMD EPYC).", "search by a learned potential (OrbMol-v2) plus a model of solvation, 2 runs (3 to 4 atoms): 10 to 60 s each on 4 vCPUs (AMD EPYC).", "def2-TZVPD single points in PySCF, in four functionals in SMD water, and in ωB97M-V also in C-PCM and a vacuum, 5 runs (3 to 16 atoms): 18 to 403 s each on 4 vCPUs (AMD EPYC)."]}